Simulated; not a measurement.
{"property": "capture of carriers at a defect's level", "host": "β-Si₃N₄", "formula": "Si3N4", "space_group": "P6_3/m", "defect": "Si on a site of N next to a vacancy of N", "symbol": "Si_N–v_N", "level": "(+1/0)", "lies_on": "site 1 of N's 2 kinds (3 Si at a mean 1.73 Å in the crystal) and site 2 of N's 2 kinds (3 Si at a mean 1.74 Å in the crystal)", "method": "Every value is calculated by DFT, and not measured, in our plane-wave PAW DFT code. Each is under its method's name: the screened hybrid HSE06; DD-r²SCAN, which is r²SCAN with a share of 1/ε∞ = 0.248 of unscreened exact exchange; the middle-range hybrid HISS; or plain r²SCAN, whose gap is too narrow. The cell has 168 sites, on r²SCAN's lattice, with one mean-value k-point and smooth cutoffs centred on 480 eV (HSE06 and HISS) and 510 eV (DD-r²SCAN and r²SCAN). Each charge's start came from a search of many sites, shapes and spins in r²SCAN and HSE06, on an earlier build. HSE06 relaxed those starts. To find two states that a downhill path joins, one charge's structure is then given the other charge and relaxed. Each method relaxed both states at those spins, and followed each along the line through the minima, with closed shells kept unpolarised. Lower electronic states were searched for at both minima's structures, and not at the other points. The points take a looser SCF tolerance than the default, which moved a test's energy by under 0.2 meV. Where the carrier leaves its orbital on the defect, the difference of the two curves is extended as a straight line. Levels have Kumagai and Oba's correction (Phys. Rev. B 89, 195205), and count from that method's own band edges. The ions beyond the cell are added, as a second vibration that a point charge displaces, to the relaxation energies, Huang–Rhys factors, light, barriers and cross-sections. Cross-sections follow Alkauskas, Yan and Van de Walle (Phys. Rev. B 90, 075202), on each method's anharmonic curves. All take HSE06's electron–phonon coupling with the bands within 26 meV of the edge, uncorrected for the cell's charge, and a point charge's Sommerfeld factor at HSE06's harmonic mean mass. That analysis is by our own code. There is no spin–orbit coupling, dispersion term, vibrational entropy or narrowing of the gap by vibrations.", "lab_check": {"result": "This kind missed most of the marks that were set before it was compared with measurements. Only its levels passed. The figures are HSE06's, mostly for Si, Ge and GaN, and no gate oxide or silicon nitride was checked.", "levels": "Passed in HSE06 and DD-r²SCAN, and missed in the other two. 55 of 57 were found, and missed by 0.13 eV on average (10% of the gap), and by up to 0.67. DD-r²SCAN's missed by 0.13, HISS's by 0.18 and r²SCAN's by 0.28. Differences within a host missed by 0.14 eV, which is 90% of their mean size, though those over 0.2 eV had the right sign in 93% of pairs. The only three in oxides (Ga₂O₃ and ZnO) were all about 0.4 eV too shallow (34 to 71% of their depth). HSE06's gaps of GaN and AlN are 8% too narrow, and the other hybrids' 5 to 16% too wide. Oxides' gaps may be further off.", "relaxation_energies": "Missed. 20 were too large by 0.17 eV on average (53% of the measured mean), as an offset and not a factor, and the other hybrids' were larger still. In GaN about 0.07 eV of that comes from how the measured ones are defined. Changes within a host were good to 28%, and those over 0.1 eV had the right sign in 96% of pairs. Ten phonon energies were 37% too low, largely as they leave out the ions beyond the cell.", "light": "Missed. All 16 energies were too low, by 0.45 eV on average (17%; DD-r²SCAN's missed by 12% and HISS's by 11%) and by up to 1.3 in ZnO, though changes over 0.2 eV within a host all had the right sign. Ten widths in GaN were within 11% on average, but their order was unreliable.", "cross_sections": "Missed badly. 30 of 44 got a value. The 16 that release under three times their relaxation energy were off by a median factor of 10, and by up to 10⁵. The other 14 were off by a median factor of about 6,000, and by up to 10¹⁰ or more, nearly all too low, as were all 7 at attractive centres.", "barriers": "Missed. The cross-sections' own had a value for only 11, which missed by 0.02 eV on average, or as much as their size. Of the 16 classical barriers on the curves, 8 were under 0.1 eV, and the rest were 0.12 to 2.3 eV. So a high barrier or a small cross-section here doesn't show that the real capture is slow."}, "known_error": "A random sample, of 69 levels of 25 defects, was repeated in HSE06 in a cell about twice as large, at one k-point. In gaps over 2 eV the levels moved by 0.3% of the gap on average, the relaxation energies by 1.5% of their mean and the barriers by 5% of theirs. In narrower gaps those were 1.3%, 7% and 27%, the last mostly in a few cases. Cross-sections typically moved under twofold, but at worst by over 10⁵ (in Ge). By the later, fuller set of those repeats, about one in nine distances between the minima, and one in seven Huang–Rhys factors, moved by 10% or more. Searching 26 crossings in all coordinates changed their barriers by about 20% of their mean, and lowered 5 by over 0.1 eV. In a small cell, VASP's HSE06 repeated 172 sums of the two relaxation energies to 0.3% of their mean in the wider gaps, and to 0.5% in the narrower. In one more it ended in another electronic state, and was 55% higher. A barrier that rests on an extended curve is rough. Searching 61 defects again, with three times the random moves, found a lower state at 7 of their 183 stable charges (4%).", "definitions": "Q is the mass-weighted distance along the straight line from the higher charge's minimum (x = 0) to the lower's (x = 1). A charge's relaxation energy is its energy at the other's structure above its own minimum. Its phonon energy is from the cell's curvature along Q about that minimum, and its Huang–Rhys factor counts the phonons in its relaxation. A barrier on the curves is the least classical energy at which the two states meet, with the carrier at its band's edge. Tunnelling or a crossing off the line can make a real activation energy far lower, and a repulsive centre's field adds to it. Marcus's is (released − λ)²/4λ, for the mean relaxation energy λ, where the two are within twofold. A capture is inverted if it releases more than the final charge's relaxation energy. Light's energies are vertical ones, between the level and that band's edge. They're given where they lie in the gap and both charges keep the carrier on the defect, and don't show that it glows. A width is at half height, for a Gaussian. It takes one vibration along the line for all those in the cell, and so is narrower than they would give wherever soft and stiff ones both take part. A cross-section is for direct capture by many phonons alone, into one final structure, and is the coefficient over √(3kT/m), with the density-of-states mass. It leaves out capture through excited or hydrogen-like states, other vibrations, Auger capture and light, so a real one can be far larger. The carrier is taken to be in its band, though many oxides trap holes by themselves. A host's atom between the sites, with an empty site beside it, has sometimes just swung aside by about 1 Å, with its bonds whole. A small v is a vacancy.", "notes_with_values_in_HSE06_unless_they_name_another_method": ["Some of these results are doubtful; see the notes after them."], "band_gap_eV": {"HSE06": 5.77, "DD-r²SCAN": 6.95, "HISS": 6.62, "r²SCAN": 4.99}, "level_above_valence_band_eV": {"HSE06": 1.99, "DD-r²SCAN": 2.65, "HISS": 2.56, "r²SCAN": 1.45}, "distance_between_the_minima_u½Å": {"HSE06": 1.51, "DD-r²SCAN": 1.59, "HISS": 1.58, "r²SCAN": 1.53}, "longest_move_of_an_atom_Å": {"HSE06": 0.19, "DD-r²SCAN": 0.21, "HISS": 0.21, "r²SCAN": 0.2}, "part_of_each_relaxation_energy_from_ions_beyond_the_cell_eV": 0.21, "states": [{"charge": 1, "net_spin_μB": 1, "structure_in_HSE06": "One Si lies 0.58 Å from a 3-fold site of N, with 1 N at 1.94 Å and 3 Si at 2.17 to 2.22 Å. A 3-fold site of N is empty, 2.68 Å from the Si.", "relaxation_energy_eV": {"HSE06": 0.9, "DD-r²SCAN": 0.98, "HISS": 1.01, "r²SCAN": 0.87}, "phonon_energy_meV": {"HSE06": 50, "DD-r²SCAN": 50, "HISS": 51, "r²SCAN": 49}, "Huang_Rhys_factor": {"HSE06": 16.0, "DD-r²SCAN": 17.0, "HISS": 17.0, "r²SCAN": 15.0}}, {"charge": 0, "net_spin_μB": 0, "structure_in_HSE06": "One Si lies 0.59 Å from a 3-fold site of N, with 1 N at 1.96 Å and 3 Si at 2.18 to 2.23 Å. A 3-fold site of N is empty, 2.63 Å from the Si. Of the host's other atoms, these have drawn together: Si–Si from 3.05 to 2.40 Å and Si–Si from 3.05 to 2.38 Å.", "relaxation_energy_eV": {"HSE06": 0.94, "DD-r²SCAN": 1.01, "HISS": 1.03, "r²SCAN": 0.92}, "phonon_energy_meV": {"HSE06": 54, "DD-r²SCAN": 54, "HISS": 55, "r²SCAN": 53}, "Huang_Rhys_factor": {"HSE06": 15.0, "DD-r²SCAN": 17.0, "HISS": 17.0, "r²SCAN": 15.0}}], "electron_capture": {"reaction": "Si_N–v_N(+1) + e⁻ → Si_N–v_N(0)", "centre": "attractive", "energy_released_eV": {"HSE06": 3.78, "DD-r²SCAN": 4.31, "HISS": 4.07, "r²SCAN": 3.53}, "barrier_rests_on_an_extended_curve_in": "HSE06, DD-r²SCAN and HISS", "barrier_on_the_curves_eV": {"HSE06": "over 2.5", "DD-r²SCAN": "over 2.5", "HISS": "over 2.5"}, "Marcus's_barrier_eV": {"HSE06": 2.22, "DD-r²SCAN": "over 2.5", "HISS": 2.28, "r²SCAN": 1.93}, "emitted_light_eV": {"HSE06": 2.84, "DD-r²SCAN": 3.3, "HISS": 3.04, "r²SCAN": 2.61}, "its_width_at_0_K_eV": {"HSE06": 0.59, "DD-r²SCAN": 0.61, "HISS": 0.61, "r²SCAN": 0.58}, "absorbed_light_that_frees_the_carrier_eV": {"HSE06": 4.68, "DD-r²SCAN": 5.29, "HISS": 5.08, "r²SCAN": 4.41}, "doubts_on_the_cross_section": "In HSE06 the capture releases over three times its relaxation energy, where one vibration gives far too little, and other routes usually take over. An attractive centre often captures much faster through its hydrogen-like states.", "direct_multiphonon_cross_section_at_300_K_cm²": {"HSE06": "under 1e-24", "DD-r²SCAN": "under 1e-24", "HISS": "under 1e-24", "r²SCAN": "under 1e-24"}, "in_HSE06": {"coupling_eV_per_u½Å": 0.02, "coupling_taken_at": "Si_N–v_N(0)", "Sommerfeld_factor_at_300_K": 14.0}}, "hole_capture": {"reaction": "Si_N–v_N(0) + h⁺ → Si_N–v_N(+1)", "centre": "neutral", "energy_released_eV": {"HSE06": 1.99, "DD-r²SCAN": 2.65, "HISS": 2.56, "r²SCAN": 1.45}, "barrier_rests_on_an_extended_curve_in": "HSE06, DD-r²SCAN, HISS and r²SCAN", "Marcus's_barrier_eV": {"HSE06": 0.31, "DD-r²SCAN": 0.68, "HISS": 0.58, "r²SCAN": 0.09}, "emitted_light_eV": {"HSE06": 1.09, "DD-r²SCAN": 1.66, "HISS": 1.55, "r²SCAN": 0.58}, "its_width_at_0_K_eV": {"HSE06": 0.58, "DD-r²SCAN": 0.6, "HISS": 0.61}, "absorbed_light_that_frees_the_carrier_eV": {"HSE06": 2.93, "DD-r²SCAN": 3.66, "HISS": 3.59, "r²SCAN": 2.38}, "direct_multiphonon_cross_section_at_300_K_cm²": {"HSE06": 1.2e-17, "DD-r²SCAN": 2.7e-20, "HISS": 1.6e-19, "r²SCAN": 8.3e-16}, "its_range_among_the_hybrids_in_decades": 2.6, "in_HSE06": {"coupling_eV_per_u½Å": 0.034, "coupling_taken_at": "Si_N–v_N(+1)", "Sommerfeld_factor_at_300_K": 1.0, "coefficient_at_300_K_cm³_per_s": 1.4e-10, "cross_section_cm²": {"150 K": 1.1e-17, "450 K": 1.9e-17}, "its_activation_energy_near_300_K_eV": 0.02}}, "agreement_between_methods": {"the_level_lies": {"in the gap's lower half": "HSE06, DD-r²SCAN, HISS and r²SCAN"}, "the_lower_barrier_on_the_curves_is": {"the hole's": "HSE06, DD-r²SCAN, HISS and r²SCAN"}, "the_electron's_capture_is": {"inverted": "HSE06, DD-r²SCAN, HISS and r²SCAN"}, "the_hole's_capture_is": {"inverted": "HSE06, DD-r²SCAN, HISS and r²SCAN"}, "range_of_λ_among_the_hybrids_as_percent_of_its_mean": 10}, "atoms_in_HSE06": {"orbital_that_takes_the_carrier": "By Löwdin's projections at x = 0.5 and one k-point, which can make like atoms differ, it has 26% on Si4 (mostly p), 20% on Si3 (mostly p), 16% on Si2 (mostly p) and 6% on N3 (mostly p), and 2% on the half of the atoms that is furthest from the defect.", "bonds_and_near_distances_that_change_most_Å_from_+1_to_0": ["Si4–Si2 2.624 → 2.402", "Si3–Si2 2.567 → 2.381", "N2–Si2 1.819 → 1.949", "N3–Si2 1.788 → 1.882", "Si4–N5 1.729 → 1.772", "Si3–N4 1.734 → 1.771", "Si4–Si3 3.029 → 3.058"], "shortest_distances_between_a_vacancy's_neighbours_Å": ["Si–Si 2.57 → 2.38 (3.05 in the perfect crystal)", "Si–Si 2.62 → 2.40 (3.05 in the perfect crystal)", "Si–Si 3.03 → 3.06 (2.91 in the perfect crystal)"], "columns": "atom | place at x = 0, in Å from the defect's middle | move to x = 1, in Å | moments at x = 0 and 1, in μB", "nearest_atoms": ["Si1 | -0.64 1.15 0.28 | 0.02 -0.06 -0.01 | 0.02 0.00", "Si2 | -0.57 -1.00 -0.29 | 0.19 -0.04 -0.01 | 0.17 0.00", "Si3 | 1.42 -1.60 -1.79 | -0.05 0.05 -0.03 | 0.18 0.00", "Si4 | 1.47 -1.61 1.24 | -0.09 0.02 0.00 | 0.24 0.00", "N1 | -0.70 1.24 2.21 | 0.01 0.00 0.01 | 0.00 0.00", "Si5 | 1.20 2.18 -0.25 | -0.01 0.00 0.00 | 0.00 0.00", "Si6 | -2.37 2.42 -0.27 | 0.03 -0.03 0.00 | 0.00 0.00", "N2 | -1.63 -1.26 1.17 | -0.03 0.06 0.00 | 0.03 0.00", "N3 | -1.65 -1.13 -1.71 | 0.02 -0.02 0.01 | 0.04 0.00", "N4 | 1.64 -3.32 -1.75 | 0.01 0.02 -0.01 | 0.01 0.00", "N5 | 3.05 -0.92 1.17 | -0.04 0.00 0.01 | 0.03 0.00"]}, "curves_in_HSE06": {"columns": "x | Q in u½Å | the cell's energy in eV above its own minimum, of Si_N–v_N(+1) | of Si_N–v_N(0). Brackets mark a point that the curve leaves out, as one charge's electrons are changing their state there or before it, and a dash one that wasn't obtained.", "points": ["-2.08 | -3.14 | 2.563 | (5.517)", "-1.48 | -2.24 | 1.380 | 3.903", "-0.95 | -1.44 | 0.589 | 2.562", "-0.45 | -0.68 | 0.136 | 1.486", "0.00 | 0.00 | 0.000 | 0.733", "0.25 | 0.38 | 0.043 | 0.420", "0.50 | 0.76 | 0.172 | 0.191", "0.75 | 1.13 | 0.389 | 0.049", "1.00 | 1.51 | 0.695 | 0.000", "1.43 | 2.16 | 1.414 | 0.148", "1.85 | 2.80 | (2.161) | 0.611", "2.28 | 3.45 | – | 1.410", "2.72 | 4.11 | – | 2.608"]}, "repeats": {"HSE06_in_84_sites_at_one_k_point": {"level_above_valence_band_eV": 1.99, "distance_u½Å": 1.51, "relaxation_energies_eV": [0.92, 0.95], "barriers_eV": {"electron": 2.48, "hole": 0.38}, "sum_of_that_cell's_own_two_relaxation_energies_at_those_structures_eV": {"HSE06 in our DFT code": 1.36, "HSE06 in VASP 6.6.1, at 600 eV": 1.358}}}, "host_crystal": {"primitive_cell_Å": ["0.0000 0.0000 -2.9061", "3.8027 -6.5865 0.0000", "-7.6055 0.0000 0.0000"], "supercell_matrix": [[0, 2, 1], [0, 1, -1], [-4, -1, 0]], "nearest_image_Å": 13.2, "means_over_directions_in_r²SCAN": {"optical_permittivity": 4.02, "static_permittivity": 7.75, "mean_longitudinal_optical_phonon_meV": 130}, "masses_of_one_band_and_valley_in_HSE06": {"electron": {"density_of_states": 0.71, "harmonic_mean": 0.47}, "hole": {"density_of_states": 1.0, "harmonic_mean": 0.96}}}, "notes_on_the_results": {"notes_with_values_in_HSE06_unless_they_name_another_method": ["This Si_N–v_N(0) lies 0.15 eV above the lowest that was found at that charge, and so is metastable. The level between the two charges' lowest states is at 1.84 eV from the valence band's edge."]}, "run_times": ["HSE06 relaxation and search for lower electronic states in our DFT code, 4 runs (167 atoms): 14 to 30 s each on one H200.", "HSE06 in our DFT code: both charges' relaxations, the points of both curves, and the searches for lower electronic states, 2 runs (83 to 167 atoms): 62 to 116 s each on one H200.", "HSE06 relaxation of the perfect supercell, and band edges in the primitive cell, in our DFT code, 2 runs (84 to 168 atoms): 14 to 27 s each on one H200.", "HSE06 electron–phonon couplings with the band edges in our DFT code (167 atoms): 77 s on one H200.", "DD-r²SCAN in our DFT code: both charges' relaxations, the points of both curves, and the searches for lower electronic states (167 atoms): 155 s on one H200.", "DD-r²SCAN relaxation of the perfect supercell, and band edges in the primitive cell, in our DFT code (168 atoms): 17 s on one H200.", "HISS in our DFT code: both charges' relaxations, the points of both curves, and the searches for lower electronic states (167 atoms): 188 s on one H100.", "HISS relaxation of the perfect supercell, and band edges in the primitive cell, in our DFT code (168 atoms): 37 s on one H200.", "r²SCAN in our DFT code: both charges' relaxations, the points of both curves, and the searches for lower electronic states (167 atoms): 269 s on 32 vCPUs (AMD EPYC).", "r²SCAN relaxation of the perfect supercell, and band edges in the primitive cell, in our DFT code (168 atoms): 12 s on 32 vCPUs (AMD EPYC)."]}